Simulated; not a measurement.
{"formula": "TiNiB", "space_group": "Cmcm", "property": "orbital make-up of the electronic states", "method": {"name": "r²SCAN, with Löwdin's projections of the states", "program": "our DFT code", "known_error": "In our tests on 61 crystals, our DFT code and VASP agreed within 0.05 eV on a centre and 1 point on a share nine times in ten, but another choice of orbitals often changes a share by 10 to 60% of itself, and typically moves a centre by 0.1 eV, or by 0.3 for an early metal's d and 0.7 for a metal's p."}, "notes": ["Our DFT code projects the states on free atoms' orbitals, made orthogonal by Löwdin's method, and our own script averages over energy, so counts and shares are approximate.", "A shell's centre is the mean energy of the middle 80% of its filled states, over all its element's atoms, and its marks are the means around their 10% and 90% points. Its count includes its share of the bonds, so a formally empty shell has one too.", "Energies are from the Fermi level, and states are counted down to −12 eV, or −17 for Ti 3d and B 2p. A shell may have gaps between its marks, so its centre is a mean and needn't be a level. Weight in a distant band can pull a mark far out, and the centre too.", "Densities of states are of both spins, and are converged to about 5%, except beside narrow peaks and in dips. Those at the Fermi level are averaged over about 0.1 eV, so beside a steep edge they take in its tail.", "The rest of the states lies in shells that aren't named, such as most elements' outer s, or in no orbital, as between the atoms. Most metals' empty p shells aren't projected on, so their neighbours' counts and shares take in part of that weight."], "values": {"filled_shells": {"Ti 3d": {"electrons_per_atom": 2.9, "centre_eV": -2.45, "lower_mark_eV": -5.8, "upper_mark_eV": -0.4}, "Ni 3d": {"electrons_per_atom": 8.8, "centre_eV": -1.95, "lower_mark_eV": -3.4, "upper_mark_eV": -0.7}, "B 2p": {"electrons_per_atom": 2.7, "centre_eV": -4.06, "lower_mark_eV": -8.2, "upper_mark_eV": -1.4}}, "states_at_the_fermi_level_per_eV_per_atom": 0.57, "mean_states_per_eV_per_atom_in_ranges_from_the_fermi_level": {"−1.5 to 0 eV": 1.0, "−0.3 to 0 eV": 0.6, "0 to 0.3 eV": 0.49, "0 to 1.5 eV": 0.4}, "shares_at_the_fermi_level_percent": {"Ti 3d": 42, "Ni 3d": 41, "B 2p": 9, "the rest": 9}, "states_at_the_fermi_level_per_eV_per_atom_of_its_element": {"Ti 3d": 0.71, "Ni 3d": 0.69, "B 2p": 0.15}}, "structure": {"cell": {"a": 3.159, "b": 13.119, "c": 3.009}, "sites": [["Ti", "4c", 0, 0.0999, 0.25], ["Ni", "4c", 0, 0.2993, 0.25], ["B", "4c", 0, 0.4656, 0.25]], "relaxed_in": "r²SCAN", "starting_structure": "a calculated one from the Alexandria database"}, "ground_state": {"method": "r²SCAN", "program": "our DFT code", "energy_above_hull_meV_per_atom": 68, "magnetic_order": "none"}, "notes_on_the_results": {"notes": ["Within 1.5 eV of the Fermi level the density of states, per eV and atom and averaged over about 0.1 eV, is highest (1.75) at −0.90 eV. It stays above half of that from −1.18 to −0.48 eV. Within 1.5 eV of the Fermi level it is lowest (0.23) at +0.95 eV."]}, "run_times": {"this_property": ["Our DFT code, r²SCAN single point with density of states (6 atoms, 12×12×12 k-mesh, 9,702-point k-mesh for the density of states): 25 s on 16 vCPUs (AMD EPYC)."]}}